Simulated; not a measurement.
{"formula": "Ti5Ru6Sn", "space_group": "Immm", "property": "Mössbauer parameters", "of": {"nucleus": "119Sn"}, "method": {"name": "r²SCAN", "program": "dft", "known_error": "In our tests its isomer shifts missed 27 measured ones by 0.12 mm/s on average, and its splittings were typically a quarter off, and too large for tin(II)."}, "notes": ["The parameters are for atoms at rest. Velocities are for the γ ray of 23.87 keV. The splitting has the sign of eQVzz, for the excited level's tabulated quadrupole moment Q of −132 mb (Stone, IAEA, INDC(NDS)-0833, 2021).", "The isomer shift is against CaSnO₃ or SnO₂, from the density at the nucleus by a straight line that is fitted to the measured shifts of 27 sites. How well it ranks similar crystals hasn't been tested.", "Spin–orbit coupling is left out, which can move the gradients at and beside Sn. In our tests it moved some heavy elements' by next to nothing, and Bi's in Bi₂Se₃ by over half."], "values": {"sites": {"Sn": {"isomer_shift_mm_per_s": 1.24, "quadrupole_splitting_mm_per_s": 0.2, "Vzz_1e21_V_per_m2": -2.26, "asymmetry": 0.67, "Vzz_axis": "along a"}}}, "structure": {"cell": {"a": 4.365, "b": 6.187, "c": 13.102}, "sites": [["Ti", "2a", 0, 0, 0], ["Ti", "4i", 0, 0, 0.3351], ["Ti", "4j", 0.5, 0, 0.1679], ["Ru", "4h", 0, 0.2606, 0.5], ["Ru", "8l", 0, 0.2448, 0.1702], ["Sn", "2d", 0.5, 0, 0.5]], "relaxed_in": "r²SCAN", "starting_structure": "a guess, made by putting other elements into another crystal's structure, and relaxing or resizing it with learned potentials"}, "ground_state": {"method": "r²SCAN", "program": "dft", "energy_above_hull_meV_per_atom": 8, "magnetic_order": "none"}, "notes_on_the_results": {"notes": ["By Löwdin's projections, Sn's valence shell holds 1.27 s and 3.03 p electrons, of which the p orbital along the axis of Vzz holds 1.03 electrons, and the two across it 1.00 each on average. These counts move charge from anions to cations, so they compare only between sites with like neighbours, and to about 0.03 electron. In our tests an imbalance of under 0.2 electron followed the gradient poorly. In a few test crystals an s electron was worth about +3.6 mm/s of shift, and a p electron −0.4."]}, "run_times": {"this_property": ["r²SCAN single point with electric field gradients (12 atoms, 1,125 k-points): 16 s on 16 vCPUs (AMD EPYC).", "r²SCAN single point with electric field gradients (12 atoms, 480 k-points): 34 s on 4 vCPUs (AMD EPYC).", "r²SCAN single point (12 atoms, 480 k-points): 44 s on 4 vCPUs (AMD EPYC).", "Together these used 9.5 vCPU-minutes."]}}